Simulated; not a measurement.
{"formula": "Be4H7Cl", "space_group": "Pmn2_1", "property": "spin–orbit splittings at the band edges", "method": {"name": "r²SCAN with spin–orbit coupling", "program": "dft", "known_error": "In our tests on 11 semiconductors with no atom heavier than tellurium, r²SCAN's split-off energies were typically 5% under the measured ones (in Carrier and Wei, arXiv:cond-mat/0403409), while its gaps are usually too narrow, and its spin splittings have had only one test against measurement (Sakano et al., arXiv:1205.3005)."}, "notes": ["The bands, and so the gap, were made self-consistent with spin–orbit coupling, with no atom moved.", "Coordinates of k are in the reciprocal axes of the conventional cell.", "The remaining notes are on the crystal's structure and ground state.", "The gap in r²SCAN is typically 20 to 30% too narrow, by our tests."], "structure": {"cell": {"a": 11.802, "b": 4.658, "c": 4.25}, "sites": [["Be", "4b", 0.0934, 0.0046, 0], ["Be", "4b", 0.2468, 0.6669, 0.2916], ["H", "2a", 0, 0.8613, 0.838], ["H", "4b", 0.1437, 0.8002, 0.2046], ["H", "4b", 0.1643, 0.1274, 0.7657], ["H", "4b", 0.2234, 0.5807, 0.6094], ["Cl", "2a", 0, 0.2842, 0.2526]], "relaxed_in": "r²SCAN", "starting_structure": "a calculated one from the Alexandria database"}, "values": {"r²SCAN_gap_without_the_coupling_eV": 6.38, "r²SCAN_gap_with_the_coupling_eV": 6.38, "valence_top_at": "near k = (0, 0.5, 0.38)", "conduction_bottom_at": "zone-boundary point k = (0.5, 0.5, 0.5)", "valence_spin_splitting_meV": 0, "conduction_spin_splitting_meV": 0}, "ground_state": {"method": "r²SCAN", "program": "dft", "energy_above_hull_meV_per_atom": 29, "magnetic_order": "none"}, "notes_on_the_results": {"notes": ["Without the coupling, neither edge is a threefold level that lies clear of the other bands, so no split-off energy is given.", "Spins at the valence edge: the band's two branches lie within 1 meV of each other. The edge lies 0.185 Å⁻¹ from the zone-boundary point k = (0, 0.5, 0.5), where time reversal makes them meet, and 26 meV higher than the band there. That is more than the splitting, so the edge has been moved by something else, and no linear coefficient describes it.", "Spins at the conduction edge: the band's two branches lie within 1 meV of each other. At the zone-boundary point k = (0.5, 0.5, 0.5) the level is fourfold, or nearly, so no one linear coefficient describes it."]}, "run_times": {"this_property": ["r²SCAN+SOC single point with band energies (24 atoms, 40 k-points, with a search for the band edges over many further k-points): 33 s on 16 vCPUs (Intel Xeon)."]}}